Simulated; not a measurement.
{"series": "recombinative desorption, as the cover of the other sites changes (reaction: Cl* + H* → HCl(g); crystal: Si; face: (001)-2×1; at the two atoms of one dimer (Si–Cl and C–H))", "what_changes": "the cover of the other sites", "about": "These values are gathered from the members' own records, and the series may have further members that aren't given here. A pair of members is compared in the methods that have both. The methods disagree on it if two put it in opposite orders, each by more than any stated margin, and it's otherwise too close to tell if one is within that margin. Signs are counted likewise. A percentage is null where the mean size is within the margin. Agreement between methods doesn't show that they're right.", "quantities": [{"quantity": "the barrier from the lowest earlier minimum on the surface to the saddle, in eV", "methods_and_checks": [{"for": ["H"], "about": "Plane-wave PAW DFT on slabs in the DFT code, with no zero-point terms. A learned potential proposed the structures, r²SCAN+rVV10 converged them, and any other method is a single point on those. This sort of step missed our check against measurements. Against 6 measured barriers to the desorption of H₂ from Si, Ge and diamond, and of HCl and HBr from Ge, with zero-point terms added and the lowest of our mechanisms for each, r²SCAN+rVV10 was off by 0.33 eV on average (15% of their mean size), and too high in 4. On the same structures the error was 0.34 eV (15%) in HSE06-D3(BJ), 0.43 eV (19%) in rev-vdW-DF2, 0.49 eV (21%) in RPBE. Of 8 differences over 0.3 eV between those cases, r²SCAN+rVV10 had the right sign in 8, and was off by 0.63 eV (39%) on average. Most of the references rest on desorption peaks with an assumed prefactor, and are uncertain by about 15%. The largest misses, on diamond, are each for one mechanism. RPBE has no dispersion term, so can put a state that dispersion binds, as it does a large adsorbed molecule, far too high. The methods' agreement is therefore also counted without it. A value “on a cluster” is a hybrid's on the slab, corrected to the named method on a cluster that is cut from it, and so isn't independent of that hybrid's."}, {"for": ["none"], "about": "Plane-wave PAW DFT on slabs in the DFT code, with no zero-point terms. A learned potential proposed the structures, r²SCAN+rVV10 converged them, and any other method is a single point on those. This sort of step missed our check against measurements. Against 6 measured barriers to the desorption of H₂ from Si, Ge and diamond, and of HCl and HBr from Ge, with zero-point terms added and the lowest of our mechanisms for each, r²SCAN+rVV10 was off by 0.33 eV on average (15% of their mean size), and too high in 4. On the same structures the error was 0.34 eV (15%) in HSE06-D3(BJ), 0.43 eV (19%) in rev-vdW-DF2, 0.49 eV (21%) in RPBE. Of 8 differences over 0.3 eV between those cases, r²SCAN+rVV10 had the right sign in 8, and was off by 0.63 eV (39%) on average. Most of the references rest on desorption peaks with an assumed prefactor, and are uncertain by about 15%. The largest misses, on diamond, are each for one mechanism. RPBE has no dispersion term, so can put a state that dispersion binds, as it does a large adsorbed molecule, far too high. The methods' agreement is therefore also counted without it."}], "members": [{"member": "H", "note": "Its own record lists a doubt.", "r²SCAN+rVV10": 2.93, "CCSD(T) on a cluster": 3.16, "HSE06-D3(BJ)": 2.98, "rev-vdW-DF2": 2.72, "RPBE": 2.68, "ωB97M-V": 3.22}, {"member": "none", "r²SCAN+rVV10": 2.98, "HSE06-D3(BJ)": 3.01, "rev-vdW-DF2": 2.76, "RPBE": 2.76}], "agreement": {"margin": 0.03, "all methods but CCSD(T) on a cluster and RPBE": {"on_each_member's_sign": {"agree": 2, "disagree": 0}, "on_each_pair's_order": {"agree": 0, "disagree": 0, "too_close_to_tell": 1}}, "all methods": {"on_each_member's_sign": {"agree": 2, "disagree": 0}, "on_each_pair's_order": {"agree": 0, "disagree": 0, "too_close_to_tell": 1}}, "HSE06-D3(BJ) against r²SCAN+rVV10": {"on_each_member's_sign": {"agree": 2, "disagree": 0}, "on_each_pair's_order": {"agree": 0, "disagree": 0, "too_close_to_tell": 1}, "mean_difference": 0.04, "mean_absolute_difference_as_percent_of_the_mean_size": 1.4, "mean_absolute_difference_in_changes_between_members_as_percent_of_their_mean_size": 40.0}, "rev-vdW-DF2 against r²SCAN+rVV10": {"on_each_member's_sign": {"agree": 2, "disagree": 0}, "on_each_pair's_order": {"agree": 1, "disagree": 0}, "mean_difference": -0.215, "mean_absolute_difference_as_percent_of_the_mean_size": 7.3, "mean_absolute_difference_in_changes_between_members_as_percent_of_their_mean_size": 20.0}, "RPBE against r²SCAN+rVV10": {"on_each_member's_sign": {"agree": 2, "disagree": 0}, "on_each_pair's_order": {"agree": 1, "disagree": 0}, "mean_difference": -0.235, "mean_absolute_difference_as_percent_of_the_mean_size": 8.0, "mean_absolute_difference_in_changes_between_members_as_percent_of_their_mean_size": 60.0}}}, {"quantity": "the largest rise on the whole way from the reactants to the products, any desorption included, in eV", "methods_and_checks": [{"for": ["H"], "about": "Plane-wave PAW DFT on slabs in the DFT code, with no zero-point terms. A learned potential proposed the structures, r²SCAN+rVV10 converged them, and any other method is a single point on those. This sort of step missed our check against measurements. Against 6 measured barriers to the desorption of H₂ from Si, Ge and diamond, and of HCl and HBr from Ge, with zero-point terms added and the lowest of our mechanisms for each, r²SCAN+rVV10 was off by 0.33 eV on average (15% of their mean size), and too high in 4. On the same structures the error was 0.34 eV (15%) in HSE06-D3(BJ), 0.43 eV (19%) in rev-vdW-DF2, 0.49 eV (21%) in RPBE. Of 8 differences over 0.3 eV between those cases, r²SCAN+rVV10 had the right sign in 8, and was off by 0.63 eV (39%) on average. Most of the references rest on desorption peaks with an assumed prefactor, and are uncertain by about 15%. The largest misses, on diamond, are each for one mechanism. RPBE has no dispersion term, so can put a state that dispersion binds, as it does a large adsorbed molecule, far too high. The methods' agreement is therefore also counted without it. A value “on a cluster” is a hybrid's on the slab, corrected to the named method on a cluster that is cut from it, and so isn't independent of that hybrid's."}, {"for": ["none"], "about": "Plane-wave PAW DFT on slabs in the DFT code, with no zero-point terms. A learned potential proposed the structures, r²SCAN+rVV10 converged them, and any other method is a single point on those. This sort of step missed our check against measurements. Against 6 measured barriers to the desorption of H₂ from Si, Ge and diamond, and of HCl and HBr from Ge, with zero-point terms added and the lowest of our mechanisms for each, r²SCAN+rVV10 was off by 0.33 eV on average (15% of their mean size), and too high in 4. On the same structures the error was 0.34 eV (15%) in HSE06-D3(BJ), 0.43 eV (19%) in rev-vdW-DF2, 0.49 eV (21%) in RPBE. Of 8 differences over 0.3 eV between those cases, r²SCAN+rVV10 had the right sign in 8, and was off by 0.63 eV (39%) on average. Most of the references rest on desorption peaks with an assumed prefactor, and are uncertain by about 15%. The largest misses, on diamond, are each for one mechanism. RPBE has no dispersion term, so can put a state that dispersion binds, as it does a large adsorbed molecule, far too high. The methods' agreement is therefore also counted without it."}], "members": [{"member": "H", "note": "Its own record lists a doubt.", "r²SCAN+rVV10": 3.21, "CCSD(T) on a cluster": 3.16, "HSE06-D3(BJ)": 3.29, "rev-vdW-DF2": 3.0, "RPBE": 2.7, "ωB97M-V": 3.34}, {"member": "none", "r²SCAN+rVV10": 3.15, "HSE06-D3(BJ)": 3.19, "rev-vdW-DF2": 2.9, "RPBE": 2.76}], "agreement": {"margin": 0.03, "all methods but CCSD(T) on a cluster and RPBE": {"on_each_member's_sign": {"agree": 2, "disagree": 0}, "on_each_pair's_order": {"agree": 1, "disagree": 0}}, "all methods": {"on_each_member's_sign": {"agree": 2, "disagree": 0}, "on_each_pair's_order": {"agree": 0, "disagree": 1}}, "HSE06-D3(BJ) against r²SCAN+rVV10": {"on_each_member's_sign": {"agree": 2, "disagree": 0}, "on_each_pair's_order": {"agree": 1, "disagree": 0}, "mean_difference": 0.06, "mean_absolute_difference_as_percent_of_the_mean_size": 1.9, "mean_absolute_difference_in_changes_between_members_as_percent_of_their_mean_size": 66.7}, "rev-vdW-DF2 against r²SCAN+rVV10": {"on_each_member's_sign": {"agree": 2, "disagree": 0}, "on_each_pair's_order": {"agree": 1, "disagree": 0}, "mean_difference": -0.23, "mean_absolute_difference_as_percent_of_the_mean_size": 7.2, "mean_absolute_difference_in_changes_between_members_as_percent_of_their_mean_size": 66.7}, "RPBE against r²SCAN+rVV10": {"on_each_member's_sign": {"agree": 2, "disagree": 0}, "on_each_pair's_order": {"agree": 0, "disagree": 1}, "mean_difference": -0.45, "mean_absolute_difference_as_percent_of_the_mean_size": 14.2, "mean_absolute_difference_in_changes_between_members_as_percent_of_their_mean_size": 200.0}}}, {"quantity": "the reaction energy, in eV", "methods_and_checks": [{"for": ["H"], "about": "Plane-wave PAW DFT on slabs in the DFT code, with no zero-point terms. A learned potential proposed the structures, r²SCAN+rVV10 converged them, and any other method is a single point on those. This sort of step missed our check against measurements. Against 6 measured barriers to the desorption of H₂ from Si, Ge and diamond, and of HCl and HBr from Ge, with zero-point terms added and the lowest of our mechanisms for each, r²SCAN+rVV10 was off by 0.33 eV on average (15% of their mean size), and too high in 4. On the same structures the error was 0.34 eV (15%) in HSE06-D3(BJ), 0.43 eV (19%) in rev-vdW-DF2, 0.49 eV (21%) in RPBE. Of 8 differences over 0.3 eV between those cases, r²SCAN+rVV10 had the right sign in 8, and was off by 0.63 eV (39%) on average. Most of the references rest on desorption peaks with an assumed prefactor, and are uncertain by about 15%. The largest misses, on diamond, are each for one mechanism. RPBE has no dispersion term, so can put a state that dispersion binds, as it does a large adsorbed molecule, far too high. The methods' agreement is therefore also counted without it. A value “on a cluster” is a hybrid's on the slab, corrected to the named method on a cluster that is cut from it, and so isn't independent of that hybrid's."}, {"for": ["none"], "about": "Plane-wave PAW DFT on slabs in the DFT code, with no zero-point terms. A learned potential proposed the structures, r²SCAN+rVV10 converged them, and any other method is a single point on those. This sort of step missed our check against measurements. Against 6 measured barriers to the desorption of H₂ from Si, Ge and diamond, and of HCl and HBr from Ge, with zero-point terms added and the lowest of our mechanisms for each, r²SCAN+rVV10 was off by 0.33 eV on average (15% of their mean size), and too high in 4. On the same structures the error was 0.34 eV (15%) in HSE06-D3(BJ), 0.43 eV (19%) in rev-vdW-DF2, 0.49 eV (21%) in RPBE. Of 8 differences over 0.3 eV between those cases, r²SCAN+rVV10 had the right sign in 8, and was off by 0.63 eV (39%) on average. Most of the references rest on desorption peaks with an assumed prefactor, and are uncertain by about 15%. The largest misses, on diamond, are each for one mechanism. RPBE has no dispersion term, so can put a state that dispersion binds, as it does a large adsorbed molecule, far too high. The methods' agreement is therefore also counted without it."}], "members": [{"member": "H", "note": "Its own record lists a doubt.", "r²SCAN+rVV10": 3.21, "CCSD(T) on a cluster": 3.16, "HSE06-D3(BJ)": 3.29, "rev-vdW-DF2": 3.0, "RPBE": 2.7, "ωB97M-V": 3.34}, {"member": "none", "r²SCAN+rVV10": 3.15, "HSE06-D3(BJ)": 3.19, "rev-vdW-DF2": 2.9, "RPBE": 2.59}], "agreement": {"margin": 0.03, "all methods but CCSD(T) on a cluster and RPBE": {"on_each_member's_sign": {"agree": 2, "disagree": 0}, "on_each_pair's_order": {"agree": 1, "disagree": 0}}, "all methods": {"on_each_member's_sign": {"agree": 2, "disagree": 0}, "on_each_pair's_order": {"agree": 1, "disagree": 0}}, "HSE06-D3(BJ) against r²SCAN+rVV10": {"on_each_member's_sign": {"agree": 2, "disagree": 0}, "on_each_pair's_order": {"agree": 1, "disagree": 0}, "mean_difference": 0.06, "mean_absolute_difference_as_percent_of_the_mean_size": 1.9, "mean_absolute_difference_in_changes_between_members_as_percent_of_their_mean_size": 66.7}, "rev-vdW-DF2 against r²SCAN+rVV10": {"on_each_member's_sign": {"agree": 2, "disagree": 0}, "on_each_pair's_order": {"agree": 1, "disagree": 0}, "mean_difference": -0.23, "mean_absolute_difference_as_percent_of_the_mean_size": 7.2, "mean_absolute_difference_in_changes_between_members_as_percent_of_their_mean_size": 66.7}, "RPBE against r²SCAN+rVV10": {"on_each_member's_sign": {"agree": 2, "disagree": 0}, "on_each_pair's_order": {"agree": 1, "disagree": 0}, "mean_difference": -0.535, "mean_absolute_difference_as_percent_of_the_mean_size": 16.8, "mean_absolute_difference_in_changes_between_members_as_percent_of_their_mean_size": 83.3}}}]}